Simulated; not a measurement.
{"formula": "Ni4GeB", "space_group": "C2/c", "property": "plasma frequency and Fermi velocity", "method": {"name": "r²SCAN", "program": "The DFT code and BoltzTraP2 26.3.1", "known_error": "In our tests on 28 metals, its plasma frequencies missed the measured ones by 13% in the median and were mostly too high, most of all in the magnets Fe and FeSn, at 1.7 and 2.6 times the measured."}, "notes": ["BoltzTraP2 interpolated the bands from 1328 irreducible k-points. The sums over the Fermi surface are at 300 K, without spin–orbit coupling. The plasma frequency is Drude's, unscreened. All electrons are taken to have one mean free path λ, which isn't calculated. Correlations that make electrons heavier are left out."], "values": {"plasma_frequency_eV": 4.28, "rms_fermi_velocity_1e5_m_per_s": 3.7, "resistivity_times_mean_free_path_1e-16_ohm_m2": 10.3, "lowest_plasma_frequency_eV": 3.95, "highest_plasma_frequency_eV": 4.72, "resistivity_times_mean_free_path_along_best_axis_1e-16_ohm_m2": 8.16, "resistivity_times_mean_free_path_along_worst_axis_1e-16_ohm_m2": 12.1}, "structure": {"cell": {"a": 6.456, "b": 9.687, "c": 4.182, "beta": 109.4}, "sites": [["Ni", "8f", 0.1116, 0.1701, 0.0647], ["Ni", "8f", 0.2171, 0.4219, 0.3511], ["Ge", "4e", 0, 0.6285, 0.25], ["B", "4e", 0, 0.9973, 0.25]], "relaxed_in": "r²SCAN", "starting_structure": "a calculated one from the Alexandria database"}, "ground_state": {"method": "r²SCAN", "program": "dft", "energy_above_hull_meV_per_atom": 45, "magnetic_order": "none"}, "notes_on_the_results": {"notes": ["The plasma frequency is 4.72 eV at 17° from [10−1], 4.12 at 8° from [101] and 3.95 along b, with a root mean square of 4.28. On their own k-mesh, these sums have 0.52 states per eV and atom at the Fermi level.", "The resistivity times λ is 8.16 × 10⁻¹⁶ Ω m² at 18° from c, 11.5 at 18° from the normal to the bc plane and 12.1 along b, with a harmonic mean of 10.3."]}, "run_times": {"this_property": ["r²SCAN single point with band energies, 6 runs (12 atoms, 384 k-points): from 15 s (bands at 172 k-points) to 25 s (bands at 320 k-points) on 16 vCPUs (AMD EPYC), summing to 2.1 min.", "BoltzTraP2, band interpolation and Boltzmann transport, 3 runs (12 atoms, 7 bands): from 4 s (172 irreducible k-points) to 8 s (1,328 irreducible k-points) on 4 vCPUs (AMD EPYC), summing to 17 s.", "Together these used 36 vCPU-minutes."]}}